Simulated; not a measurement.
{"film": "amorphous In–Ga–Zn oxide (In:Ga:Zn = 4:2:3)", "defect": "an oxygen vacancy", "method": "Plane-wave PAW DFT in VASP 6.6.1, with the potentials In_d, Ga_d_GW, Zn, O and H, at 450 eV, in a periodic amorphous cell of about 72 metal atoms, made self-consistent at the one k-point (¼, ¼, ¼). Each run begins with a rough one in PBEsol, which in a charged cell gives a BRMIX warning, as it starts from neutral atoms. Every run is a single point at a structure that r²SCAN relaxed in our DFT code, in a cell that a learned potential had quenched. A defect's structure is a minimum from a search about one site. It needn't be the lowest there, nor its charge the stable one. The cell has one defect for about 100 O, and a uniform background cancels any charge. Its O are matched to the perfect film's by the least movement, which also names any vacant site, and a distance from the defect is from the nearest of that site and its H. r²SCAN and LAK are meta-GGAs, and HSE06 is a screened hybrid. A quadrupole coupling, as NMR sees it, is C_Q = eQV_zz/h, where V_zz is the largest principal value in size of the electric field gradient at the nucleus, with the atoms at rest and no spin. η is that tensor's asymmetry, from 0 to 1, and near 1 the sign of C_Q means little. Q is 2.85783 for ²H, −25.58 for ¹⁷O, 772 for ¹¹⁵In, 107 for ⁷¹Ga and 122 for ⁶⁷Zn, in mb (Pyykkö, Mol. Phys. 116, 1328, 2018), the last good to 8%. The cores are frozen, so their polarisation is left out. The atoms described are any H, any hydroxyl's O, the nearest metal to any H on metal and, where electrons are trapped, the nearby metal or pair of metals whose spheres gain most s electrons in r²SCAN. Beside an H, those must also match the metals that hold the electrons in our DFT code. If that leaves no O or no metal, the most changed one is added, which is that within 4 Å whose 1s level the defect moves most, up or down. In, Ga and Zn count as bonded to O within 2.65, 2.35 and 2.5 Å, and to H within 2.45, 2.2 and 2.25, and H to O within 1.3.", "film's_making": "The film is modelled by 6 cubic, periodic and stoichiometric cells of 168 atoms, with no surface and no hydrogen of their own. A learned potential cooled each from a melt, at 10 K/ps from 1,900 to 700 K, at no pressure. 2 more of this film's cells were dropped for beginning to crystallise. r²SCAN relaxed the cells to zero pressure, though a cube keeps a shear stress of about 1 GPa, and aged them: it put a vacancy (neutral, and +2) or a proton at each O, or a hydride beside each metal atom, relaxed, undid that and relaxed again, and kept any form that was over 0.04 eV lower with no O–O or metal–metal bond. A wider search can still find lower ones. A sputtered or ALD film isn't made so, and its structure may differ.", "known_errors": "Against PySCF's r²SCAN with all electrons in 11 small molecules, the gradients at In, Ga and Zn were on average 10 to 12% too small with the usual potentials, and 2 to 4% with semicore ones, which free the next s and p shells. With either they were about 4% too small at O, and 3% too large at H. In four cells of amorphous InGaZnO₄, semicore potentials raised In's by 10%, Ga's by 9% and Zn's by 4%. No value here is corrected for that. In five defects' cells with the usual potentials, a cutoff of 600 eV or four k-points moved an element's in r²SCAN by under 1% on average. No larger cell was tried, and no second code has repeated a film.", "lab_check": "Against seven measured couplings of Zn, Ga and O in crystalline oxides and hydroxides, r²SCAN's median miss was 20%, which misses our bar of 15%, LAK's 20% and HSE06's 18%. r²SCAN's were 20 to 26% too small at three Ga, 43% at the one Zn, and up to 17% too large at three O. With semicore potentials, which we tried afterwards, its median miss was 18%. We found none at In or H, or in a film.", "series": "Quadrupole couplings: oxygen vacancies in amorphous In–Ga–Zn oxide (In:Ga:Zn = 4:2:3)", "cell": {"name": "cell 3, site 123", "atoms_with_no_defect": "In32 Ga16 Zn24 O96", "side_Å": 13.0, "film's_density_g/cm³": 6.04}, "charge": "0", "metals_about_the_vacant_site_in_the_perfect_film": "In2Zn2", "atoms_within_4_Å_of_the_defect_or_described_below,_by_their_numbers_in_this_cell,_xyz_in_Å": "the vacant site: 0.00 0.00 0.00; In 1: 0.73 1.92 -0.11; Zn 63: 1.71 -1.13 0.63; O 101: 2.06 0.67 0.91; O 86: -1.43 1.99 0.26; O 128: 0.21 1.49 -2.11; Zn 49: -2.56 0.36 0.27; O 118: -2.34 -1.00 -1.22; O 74: 2.34 -1.27 -1.27; O 109: 0.15 -2.90 -0.94; In 22: -1.33 0.07 -2.96; O 72: 0.20 0.12 3.37; In 27: 2.23 0.53 -2.58; O 104: 1.50 -2.71 1.56; O 90: -2.83 -0.30 2.05; Zn 56: -1.72 -2.88 -1.23; O 127: 0.60 -0.74 -3.55; O 149: 2.86 2.03 -1.18; O 82: 0.55 3.49 1.20; Zn 71: -2.31 -2.10 2.13; In 29: 1.11 -2.60 -2.71", "about_this_form": ["In r²SCAN this form's highest filled level lies over the conduction edge or within 0.3 eV of it, so in a larger cell the band may take its electrons.", "The film doesn't go back once this defect is undone, so its changes include a lasting rearrangement."], "nuclei": [{"nucleus": "¹⁷O of atom 118", "is": "the most changed O within 4 Å", "neighbours_(and_how_many_O_each_metal_has)": "Zn at 1.98 Å (4 O), Zn at 2.03 Å (4 O), In at 2.15 Å (5 O), In at 2.28 Å (4 O)", "from_the_defect_Å": 2.82, "in_the_perfect_film": "Zn at 1.89 Å (4 O), In at 2.04 Å (5 O), In at 2.05 Å (5 O)", "moved_from_there_Å": 0.45, "in_the_perfect_film_in_r²SCAN": {"C_Q_MHz": 5.65, "η": 0.79}, "C_Q_MHz": {"r²SCAN": 2.99, "LAK": 2.94, "HSE06": 3.3}, "η": {"r²SCAN": 0.7, "LAK": 0.7, "HSE06": 0.66}}, {"nucleus": "¹¹⁵In of atom 22", "is": "a metal with a share of the trapped electrons", "neighbours": "O at 2.17, 2.25, 2.28 and 2.53 Å; nearest metal In at 3.10 Å", "from_the_defect_Å": 3.25, "in_the_perfect_film": "O at 2.04, 2.09, 2.14, 2.19 and 2.20 Å; nearest metal In at 3.21 Å", "moved_from_there_Å": 1.17, "s_electrons_gained_in_r²SCAN": 0.22, "in_the_perfect_film_in_r²SCAN": {"C_Q_MHz": -200, "η": 0.88}, "C_Q_MHz": {"r²SCAN": -279, "LAK": -287, "HSE06": -293}, "η": {"r²SCAN": 0.46, "LAK": 0.44, "HSE06": 0.48}}], "other_atoms_within_4_Å": {"columns": "the atom (and its neighbours), its distance from the defect in Å, C_Q in MHz in the perfect film in r²SCAN, the same here in r²SCAN, LAK and HSE06, and η here in r²SCAN", "rows": ["In 1 (5 O, was 6 O) 2.06 -160 345 338 363 0.19", "Zn 63 (3 O, was 4 O) 2.14 -17.5 53.2 53.9 53.7 0.63", "O 101 (In2Zn, was In2Zn2) 2.35 -1.41 5.78 5.54 5.95 0.51", "O 86 (In2GaZn) 2.47 2.18 2.34 2.22 2.44 0.37", "O 128 (In4) 2.59 -2.49 -3.52 -3.33 -3.70 0.18", "Zn 49 (4 O) 2.60 -26.8 29.8 30.4 30.4 0.39", "O 74 (In2GaZn) 2.95 -2.45 -2.74 -2.72 -2.80 0.42", "O 109 (In2Zn) 3.05 -5.30 -4.70 -4.38 -5.01 0.64", "O 72 (GaZn, was GaZn2) 3.37 4.73 -4.14 -3.95 -4.30 0.84", "In 27 (6 O, was 7 O) 3.45 -122 136 134 141 0.89", "O 104 (InGaZn) 3.47 4.53 4.80 4.47 5.01 0.20", "O 90 (InZn2) 3.51 5.48 5.52 5.07 5.75 0.26", "Zn 56 (4 O) 3.58 -19.6 -14.8 -15.0 -15.2 0.18", "O 127 (In4) 3.67 2.03 3.32 3.13 3.41 0.19", "O 149 (In3Ga) 3.70 1.68 -2.19 -2.09 -2.29 0.97", "O 82 (InGaZn) 3.73 4.07 4.76 4.30 5.05 0.84", "Zn 71 (3 O) 3.78 48.0 50.3 51.4 50.9 0.19", "In 29 (5 O) 3.92 193 193 193 202 0.74"]}, "run_times": ["r²SCAN ground state, with core levels and field gradients, in VASP, 2 runs (167 to 168 atoms): 706 to 765 s each on 16 vCPUs (AMD EPYC).", "LAK ground state, with core levels and field gradients, in VASP (167 atoms): 963 s on 16 vCPUs (AMD EPYC).", "HSE06 ground state, with core levels and field gradients, in VASP (167 atoms): 4,216 s on 16 vCPUs (AMD EPYC)."]}